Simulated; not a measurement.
{"formula": "Ba3Ti2O7", "space_group": "Fmm2", "property": "relaxed structure and formation energy", "method": {"name": "r²SCAN", "program": "dft", "known_error": "On oxides and halides in our tests, it missed measured formation enthalpies by 0.07 eV per atom and volumes by 1% on average. Its competing phases and elements may have used one too. Put on one zero, their energies agreed within 0.13 meV per atom in nine of ten, but about one magnetic run in fifty ended in another state."}, "notes": ["A learned potential took the relaxation's first steps, and DFT finished it. No distortion of lower symmetry was looked for, except any that an order of spins or orbitals brings, so the crystal may be unstable against one.", "The hull is built from a list of measured and predicted phases of these elements, in the same method. Most of those were relaxed by a learned potential and then loosely by DFT, which in a few left the potential's cell as it was.", "In our tests the cohesive energies of 22 transition metals missed by 0.4 eV per atom on average, and a compound carries its elements' errors in proportion.", "A label such as Ba1 counts that element's sites, in the structure's order.", "The formation energy is relative to bcc Ba, ω-Ti (lower in r²SCAN than its usual form) and O₂ molecules.", "The relaxed crystal is itself among the listed phases, one from the Materials Project.", "The gap in r²SCAN is typically 20 to 30% too narrow, by our tests."], "values": {"formation_energy_eV_per_atom": -3.332, "energy_above_hull_meV_per_atom": 5, "cohesive_energy_eV_per_atom": 6.28, "band_gap_eV": 2.77, "gap_is_direct": false, "least_direct_gap_eV": 2.95, "density_g_per_cm3": 5.96, "volume_Å3_per_atom": 14.4, "magnetic_order": "none", "dimensions_of_bonding": 3, "is_polar": true, "nearest_neighbours_Å": {"Ti–O": 1.89, "Ba–O": 2.74}, "neighbours": {"Ba1": "12 O at 2.77 to 2.94 Å [BaO₁₂ cuboctahedron]", "Ba2": "9 O at 2.74 to 2.93 Å", "Ti": "6 O at 1.89 to 2.15 Å [TiO₆ octahedron, uneven bonds, angles 85 to 95°]", "O1": "2 Ti at 2.02 Å (171° apart) and 4 Ba (1 at 2.77, 2 at 2.85 and 1 at 2.94 Å)", "O2": "1 Ti at 1.94 Å and 5 Ba at 2.77 to 2.93 Å", "O3": "2 Ti at 1.89 and 2.15 Å (175° apart) and 4 Ba at 2.74 to 2.88 Å"}, "shortest_distances_of_other_pairs_Å": {"Ba–Ti": 3.36, "Ba–Ba": 3.9}, "lowest_mixture_of_other_formulas": [{"formula": "Ba2TiO4", "space_group": "P2_1/c", "share_of_atoms": 0.583, "formation_energy_eV_per_atom": -3.286, "structure_is_from": "the Materials Project"}, {"formula": "BaTiO3", "space_group": "R3m", "share_of_atoms": 0.417, "formation_energy_eV_per_atom": -3.408, "structure_is_from": "the Materials Project"}], "energy_above_that_mixture_meV_per_atom": 5}, "structure": {"cell": {"a": 5.697, "b": 21.234, "c": 5.714}, "sites": [["Ba", "4a", 0, 0, 0], ["Ba", "8c", 0, 0.1835, 0.0014], ["Ti", "8c", 0, 0.095, 0.4882], ["O", "4a", 0, 0, 0.5147], ["O", "8c", 0, 0.1861, 0.5142], ["O", "16e", 0.245, 0.0945, 0.2659]], "relaxed_in": "r²SCAN", "before_relaxation": {"source": "a calculated one from the Materials Project", "space_group": "Fmm2", "cell": {"a": 5.745, "b": 21.459, "c": 5.767}, "sites": [["Ba", "4a", 0, 0, 0], ["Ba", "8c", 0, 0.1828, 0.0017], ["Ti", "8c", 0, 0.0948, 0.4861], ["O", "4a", 0, 0, 0.5119], ["O", "8c", 0, 0.1857, 0.5109], ["O", "16e", 0.2445, 0.0941, 0.2644]]}}, "notes_on_the_results": {"notes": ["Through its 12 O, Ba1 shares faces with 6 Ba and 8 Ti, and corners with 12 Ba. Through its 9 O, Ba2 shares faces with 5 Ba and 4 Ti, edges with 4 Ba, and corners with 8 Ba and 1 Ti. Through its 6 O, Ti shares faces with 8 Ba, and corners with 1 Ba and 5 Ti (Ti–O–Ti 171 to 175°).", "Another structure of this formula, one built by analogy with a form of Ba₃Hf₂O₇, in space group I4/mmm, lies 2 meV per atom above the crystal, which counts as a tie, and has nearly the same volume.", "No moments survive from a start with parallel spins.", "The band gap is indirect, from the zone-boundary point k = (0, 0, 1) to the zone-boundary point k = (0, 1, 0). The least direct gap lies at the zone-boundary point k = (0, 1, 0). Here k is in the reciprocal axes of the conventional cell."]}, "run_times": {"relaxation_and_ground_state": ["r²SCAN single point, 2 runs (12 atoms): 13 s (64 k-points, spin-polarised) and 19 s (243 k-points) on 4 vCPUs (AMD EPYC).", "r²SCAN relaxation (12 atoms, 64 k-points, 6 steps): 19 s on 4 vCPUs (AMD EPYC).", "r²SCAN single point with band energies, 2 runs (12 atoms, 64 k-points): 15 s (bands at 46 k-points) and 22 s (bands at 85 k-points) on 4 vCPUs (AMD EPYC).", "Together these used 5.9 vCPU-minutes."]}}